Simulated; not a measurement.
{"formula": "Y2O3", "space_group": "Ia-3", "property": "relaxed structure and ground state", "method": {"name": "HSEsol", "program": "dft", "in_general": "The crystal is relaxed with density functional theory in a plane-wave PAW code, using HSEsol, a hybrid of PBEsol with a quarter of exact exchange at short range, with spin. DFT starts from a learned potential's guess (PET-MAD or PET-OMat) where that lies near the starting structure, and from the starting structure too where the guess goes far. A few collinear magnetic orders are tried wherever a moment survives, and the relaxation keeps the starting symmetry unless such an order lowers it. All this is at 0 K, for perfectly ordered crystals, without zero-point energy, spin–orbit coupling, a Hubbard U or long-range dispersion forces. Here r²SCAN relaxes each crystal first and searches its magnetic orders. HSEsol then relaxes it again on a coarser k-mesh, and its energy is corrected to the usual mesh by the change that r²SCAN shows between the two. In HSE06, where we tested it, that leaves an error of about 2 meV per atom in an insulator, and up to 20 in a metal. Where both functionals give a crystal no moments and a gap of over 0.15 eV, and r²SCAN shows that the coarser mesh displaces its structure, that is corrected in the same way.", "caveats": ["HSEsol keeps HSE06's screening length, which HSE06's authors chose partly by its agreement with 13 solids' measured band gaps, and this crystal may have been among them."]}, "values": {"volume_Å3_per_atom": 14.52, "density_g_per_cm3": 5.17, "formation_energy_eV_per_atom": -3.81, "band_gap_eV": 5.64, "least_direct_gap_eV": 5.68, "magnetic_order": "none"}, "structure": {"cell": {"a": 10.511}, "sites": [["Y", "8a", 0, 0, 0], ["Y", "24d", 0.2828, 0, 0.25], ["O", "48e", 0.0985, 0.1405, 0.63]], "relaxed_in": "HSEsol", "starting_structure": "a measured one from the Crystallography Open Database", "before_relaxation": {"space_group": "Ia-3", "cell": {"a": 10.604}, "sites": [["Y", "8a", 0, 0, 0], ["Y", "24d", 0.2824, 0, 0.25], ["O", "48e", 0.0985, 0.1405, 0.6306]]}}, "measured": ["Measured at 295 K: a = 10.604 Å (Ferreira et al., Journal of Synchrotron Radiation, 2005; COD 1513300). The relaxed volume is 2.6% smaller. In the measured cell, the relaxed fractional coordinates put every atom within 0.01 Å of its measured place."], "notes_on_the_results": {"notes": ["Relaxed Y₂O₃: space group Ia-3, 40 atoms in the primitive cell, 14.52 Å³ per atom, 5.17 g/cm³", "Neighbours: Y1 has 6 O at 2.26 Å [YO₆ octahedron, angles 80 to 100°]. Y2 has 6 O (2 at 2.23, 2 at 2.25 and 2 at 2.31 Å). O has 4 Y at 2.23 to 2.31 Å. The shortest Y–Y distance is 3.48 Å.", "Formation energy: −3.810 eV per atom, from hcp Y (space group P6_3/mmc, ferromagnetic in the lowest state that our search found in HSEsol, unlike the real metal) and O₂ molecules.", "Magnetism: no moments.", "r²SCAN had relaxed the crystal to 14.93 Å³ per atom.", "Band gap (HSEsol): 5.64 eV, indirect, from a point near k = (0.53, 0, 0) to Γ. The least direct gap is 5.68 eV, at Γ. On this structure r²SCAN's gap is 4.78 eV, and its least direct gap is 4.82 eV. Here k is in the reciprocal axes of the conventional cell."]}, "run_times": {"this_calculation": ["The learned potential PET-MAD, first guess at the structure, which DFT may not use (40 atoms): 13 s on 4 vCPUs (AMD EPYC).", "r²SCAN single point, 4 runs (40 atoms): from 8 s (2×2×2 k-mesh) to 53 s (3×3×3 k-mesh, spin-polarised) on 4 vCPUs, summing to 95 s.", "r²SCAN relaxation (40 atoms, 3×3×3 k-mesh, 4 steps): 12 s on 16 vCPUs (AMD EPYC).", "HSEsol relaxation (40 atoms, 2×2×2 k-mesh, 5 steps): 3.2 min on 16 vCPUs (AMD EPYC).", "r²SCAN single point with band energies, 2 runs (40 atoms, 3×3×3 k-mesh): 7 s (bands at 12 k-points) and 11 s (bands at 26 k-points) on 16 vCPUs (AMD EPYC).", "HSEsol single point with band energies (40 atoms, 2×2×2 k-mesh, bands at 1 k-point): 49 s on 16 vCPUs (AMD EPYC).", "Together these used 80 vCPU-minutes."]}}